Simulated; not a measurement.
{"formula": "Zr2RhZn16", "space_group": "R3m", "property": "relaxed structure and formation energy", "method": {"name": "r²SCAN", "program": "dft", "known_error": "On alloys and other crystals with few anions or none in our tests, it missed measured formation enthalpies by 0.05 eV per atom and volumes by 1.5% on average. Its competing phases and elements may have used any of our builds. Put on one zero, their energies agreed within 0.13 meV per atom in nine of ten, but about one magnetic run in fifty ended in another state."}, "notes": ["A learned potential took the relaxation's first steps, and DFT finished it. No distortion of lower symmetry was looked for, except any that an order of spins or orbitals brings, so the crystal may be unstable against one.", "The hull is built from a list of measured and predicted phases of these elements, in the same method. Most of those were relaxed by a learned potential and then loosely by DFT, which in a few left the potential's cell as it was.", "In our tests the cohesive energies of 22 transition metals missed by 0.4 eV per atom on average, and a compound carries its elements' errors in proportion.", "The states at the Fermi level are averaged over about 0.1 eV.", "A label such as Zr1 counts that element's sites, in the structure's order.", "The formation energy is relative to ω-Zr (lower in r²SCAN than its usual form), fcc Rh and hcp Zn.", "Our list of phases has no other structure of this formula, so none was compared."], "values": {"formation_energy_eV_per_atom": -0.238, "energy_above_hull_meV_per_atom": 33, "cohesive_energy_eV_per_atom": 2.36, "band_gap_eV": 0.0, "states_at_fermi_level_per_eV_per_atom": 0.27, "unenhanced_sommerfeld_coefficient_mJ_per_K2_per_mol_of_atoms": 0.63, "density_g_per_cm3": 7.94, "volume_Å3_per_atom": 14.66, "magnetic_order": "none", "dimensions_of_bonding": 3, "is_polar": true, "nearest_neighbours_Å": {"Zn–Zn": 2.47, "Rh–Zn": 2.62, "Zr–Rh": 2.89, "Zr–Zn": 2.98}, "neighbours": {"Zr1": "19 Zn at 2.98 to 3.34 Å", "Zr2": "1 Rh at 2.89 Å and 18 Zn at 3.08 to 3.47 Å", "Rh": "13 Zn at 2.62 to 2.85 Å and 1 Zr at 2.89 Å", "Zn1": "1 Rh at 2.62 Å, 12 Zn (3 at 2.65, 3 at 2.82 and 6 at 2.89 Å) and 1 Zr at 2.98 Å", "Zn2": "8 Zn at 2.47 to 2.68 Å, 1 Rh at 2.76 Å and 3 Zr (1 at 3.09, 1 at 3.13 and 1 at 3.47 Å)", "Zn3": "9 Zn at 2.49 to 2.65 Å, 1 Rh at 2.63 Å and 2 Zr at 3.22 and 3.34 Å [icosahedron]", "Zn4": "9 Zn at 2.47 to 2.82 Å and 3 Zr (1 at 3.10, 1 at 3.28 and 1 at 3.31 Å) [distorted icosahedron]", "Zn5": "9 Zn at 2.49 to 2.89 Å, 1 Rh at 2.85 Å and 2 Zr at 3.08 and 3.09 Å [distorted icosahedron]"}, "lowest_mixture_of_other_formulas": [{"formula": "ZrRh2Zn20", "space_group": "Fd-3m", "share_of_atoms": 0.605, "formation_energy_eV_per_atom": -0.262, "structure_is_by_analogy": true}, {"formula": "ZrZn4", "space_group": "Fm-3m", "share_of_atoms": 0.395, "formation_energy_eV_per_atom": -0.284, "structure_is_by_analogy": true}], "energy_above_that_mixture_meV_per_atom": 33}, "structure": {"cell": {"a": 8.692, "c": 12.768}, "sites": [["Zr", "3a", 0, 0, 0], ["Zr", "3a", 0, 0, 0.335], ["Rh", "3a", 0, 0, 0.5614], ["Zn", "3a", 0, 0, 0.7663], ["Zn", "9b", 0.1642, 0.8358, 0.1446], ["Zn", "9b", 0.1653, 0.8347, 0.4955], ["Zn", "9b", 0.1748, 0.8252, 0.8462], ["Zn", "18c", 0.0401, 0.3727, 0.3275]], "relaxed_in": "r²SCAN", "before_relaxation": {"source": "a calculated one from the Alexandria database", "space_group": "R3m", "cell": {"a": 8.803, "c": 12.947}, "sites": [["Zr", "3a", 0, 0, 0], ["Zr", "3a", 0, 0, 0.3364], ["Rh", "3a", 0, 0, 0.5609], ["Zn", "3a", 0, 0, 0.7668], ["Zn", "9b", 0.1653, 0.8347, 0.1428], ["Zn", "9b", 0.1664, 0.8336, 0.496], ["Zn", "9b", 0.1773, 0.8227, 0.8476], ["Zn", "18c", 0.0397, 0.3724, 0.3276]]}}, "notes_on_the_results": {"notes": ["No lower state came from starting with parallel or opposed spins."]}, "run_times": {"relaxation_and_ground_state": ["The learned potential PET-MAD, first guess at the structure, which DFT may not use (19 atoms): 9 s on 4 vCPUs (Intel Xeon).", "r²SCAN single point, 7 runs (19 atoms): from 17 s (112 k-points, light settings) to 48 s (112 k-points, spin-polarised, light settings) on 4 vCPUs (Intel Xeon), summing to 4.0 min.", "r²SCAN single point, 5 runs: from 27 s (19 atoms, 400 k-points) to 2.0 min (38 atoms, 64 k-points, spin-polarised, light settings) on 16 vCPUs (Intel Xeon), summing to 4.7 min.", "r²SCAN relaxation (19 atoms, 175 k-points, 5 steps): 36 s on 16 vCPUs (Intel Xeon).", "r²SCAN single point with band energies (19 atoms, 175 k-points, bands at 98 k-points): 37 s on 16 vCPUs (Intel Xeon).", "Together these used 1.8 vCPU-hours."]}}